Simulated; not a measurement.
{"material": "amorphous Si₆₈B₂₂Mg₁₀ oxynitride with 67% N", "nominal_atomic_percent": {"B": 9.4, "Mg": 4.27, "N": 38.38, "O": 18.9, "Si": 29.05}, "how_its_cells_were_made": "The learned potential PET-MAD-S 1.6 cooled 6 melts of about 96 atoms (starting temperature 3800 to 4100 K) at 100 to 110 K/ps, with its pressure corrected to DFT's, to 45% of their starting temperature, and then to 300 K in a few ps. VASP, in r²SCAN+rVV10 without spin, then relaxed each glass's atoms and volume at 0 K. Springs kept the hot anions from pairing. So fast a quench leaves more disorder than a real glass has, and the composition may really crystallise or unmix.", "cell": "Number 3 of 6. One cell's values scatter about the glass's.", "atoms_in_the_cell": {"B": 9, "Mg": 4, "N": 37, "O": 18, "Si": 28}, "structure": {"method": "A learned potential's quench, last relaxed in r²SCAN+rVV10 by our DFT code.", "cubic_cell_side_angstrom": 10.365, "positions_angstrom": {"B": [[6.73, 1.88, 2.81], [1.03, 6.46, 1.8], [7.35, 1.56, 4.97], [2.29, 9.49, 4.78], [7.09, 5.88, 4.06], [2.0, 6.55, 7.97], [4.45, 2.26, 2.1], [5.17, 5.94, 3.43], [1.67, 2.88, 8.8]], "Mg": [[5.89, 8.84, 1.65], [8.36, 7.82, 2.11], [7.6, 1.71, 0.07], [5.17, 6.94, 6.62]], "N": [[9.49, 4.01, 4.26], [1.66, 7.84, 7.23], [9.95, 10.17, 7.31], [4.59, 3.44, 1.34], [1.47, 9.97, 5.79], [6.99, 2.81, 5.52], [2.71, 2.94, 7.7], [5.81, 6.76, 4.42], [5.34, 8.9, 5.93], [5.31, 1.59, 3.06], [8.76, 10.12, 9.96], [3.51, 1.21, 1.65], [6.14, 0.13, 0.48], [0.97, 8.78, 9.74], [4.99, 1.25, 6.88], [4.45, 8.89, 2.99], [7.33, 0.32, 5.66], [6.05, 6.41, 8.35], [6.58, 4.98, 0.04], [9.11, 4.15, 6.99], [7.02, 7.91, 0.33], [2.39, 8.04, 4.47], [7.8, 1.34, 3.57], [8.2, 1.9, 8.49], [6.23, 5.09, 2.97], [2.75, 5.79, 6.63], [7.03, 9.76, 8.17], [0.15, 6.3, 5.48], [2.14, 7.43, 1.64], [0.68, 5.67, 8.24], [0.5, 6.22, 0.51], [1.09, 2.54, 2.72], [7.06, 8.93, 3.37], [1.04, 0.57, 0.53], [2.43, 0.16, 8.24], [2.05, 3.0, 10.24], [4.31, 1.78, 9.47]], "O": [[7.5, 5.36, 5.31], [7.07, 2.78, 1.74], [4.12, 4.6, 9.36], [2.7, 6.77, 9.2], [9.51, 9.71, 4.51], [2.87, 0.19, 4.1], [0.45, 2.53, 8.37], [10.24, 1.78, 5.22], [4.36, 3.7, 5.79], [9.81, 8.92, 1.77], [8.41, 6.39, 3.43], [3.91, 6.17, 2.99], [0.65, 5.95, 2.98], [3.59, 9.6, 0.04], [8.69, 6.51, 9.27], [1.7, 3.68, 5.2], [5.99, 3.71, 7.84], [9.35, 4.07, 9.74]], "Si": [[5.58, 2.86, 6.52], [2.1, 10.07, 9.84], [0.54, 2.93, 4.22], [1.78, 7.03, 5.75], [5.63, 4.88, 8.9], [4.07, 0.27, 3.06], [2.83, 4.03, 6.33], [1.25, 9.47, 7.41], [9.3, 3.11, 8.39], [3.59, 1.44, 7.91], [6.16, 4.23, 1.51], [5.72, 8.46, 4.35], [1.62, 1.98, 1.3], [10.18, 5.41, 6.86], [9.98, 5.57, 9.61], [8.61, 0.27, 8.26], [1.72, 7.35, 10.33], [10.19, 9.68, 0.45], [7.1, 6.55, 9.68], [4.54, 0.56, 0.22], [7.15, 9.42, 9.86], [10.29, 0.22, 5.65], [3.16, 7.64, 2.98], [7.98, 10.08, 4.15], [3.74, 3.28, 10.18], [6.09, 10.18, 6.74], [8.25, 3.94, 5.49], [9.8, 5.67, 4.01]]}}, "density": {"method": "The volume that VASP's r²SCAN+rVV10 gave after the learned potential's quench.", "known_error": "It was 4% from the measured density (root mean square) in 45 oxide glasses and dense films.", "g_per_cm3": 2.67}, "thermal_conductivity": {"method": "Calculated by the harmonic theory of Allen and Feldman, in r²SCAN+rVV10 without spin, by our plane-wave PAW DFT code. That relaxed the cell's atoms again at its volume, to 0.003 eV/Å, and found its force constants by perturbation theory, at 500 eV and Γ. They were interpolated to 4×4×4 wavevectors, with the long-ranged forces of the Born charges. A mode's diffusivity sums its couplings to the others by the heat flux, and we gave that sum's delta function a Gaussian's standard deviation of 1.9 meV, which is four spacings of the lower half of the modes. The modes have Bose–Einstein statistics, and the structure is frozen at every temperature. Anharmonicity, the long free paths of sound waves, any electrons' heat and a film's interfaces are left out.", "known_error": "It usually reads low, and it failed its check on films. For about 55 bulk oxide glasses at room temperature, it gave a median 0.8 of the measured value, and 0.65 to 1.1 for eight in ten. About a quarter of those were measured as diffusivities, which we multiplied by our own heat capacities. For 19 oxide and nitride films the median was 0.8 too, but that range was 0.5 to 1.6, and it predicted the changes between one laboratory's films no better than assuming none. In–Zn and In–Ga–Zn oxides read 0.45 to 0.75, and no oxide of Hf or Zr could be checked. Other temperatures are nearly unchecked, and the cold values can be much lower still, as Si₃N₄'s was at 100 K.", "cautions": ["Some of these results are doubtful; see the notes after them."], "at_300_k_w_per_m_k": 1.1, "along_x_y_and_z_at_300_k_w_per_m_k": [1.03, 1.05, 1.22], "by_temperature_w_per_m_k": {"100 K": 0.425, "150 K": 0.668, "200 K": 0.854, "250 K": 0.993, "300 K": 1.1, "400 K": 1.24, "500 K": 1.33, "600 K": 1.39}, "notes_on_the_results": {"cautions": ["In this cell, halving or doubling the Gaussian changes the value at 100 K by 11%."]}}, "dielectric_response": {"method": "Perturbation theory in r²SCAN+rVV10 by our DFT code, on a shifted 2×2×2 mesh, with the ions' part from the harmonic modes at Γ. One soft mode can dominate that part in a cell.", "known_error": "These weren't themselves checked against measurements. In 356 oxide cells both constants were a median 2% above those of a method in VASP, whose static constant erred by about 25% against measured oxides. That one was 1.6 to 1.8 times too high for five of nine films with much La or Zr, and only 0.4 to 0.6 of the four highest measured constants, those of Nb₂O₅, SrTa₂O₆, LaLuO₃ and a bismuth borate.", "electronic_dielectric_constant": 3.33, "static_dielectric_constant": 6.98, "mean_born_charges_e": {"B": 2.11, "Mg": 2.03, "N": -2.23, "O": -1.88, "Si": 3.19}}, "run_times": ["r²SCAN+rVV10 relaxation, perturbation theory with a field and Allen–Feldman sums in our DFT code (96 atoms): 383 s on 16 vCPUs (AMD EPYC)."]}